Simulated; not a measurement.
{"material": "amorphous Sc₂O₃", "defect": "interstitial Ag", "method": "These results are calculated by density functional theory, in the hybrid HSE06 unless a key names another functional. The film is modelled by 6 periodic cells, with no surface, which were chosen from 11 for a low energy and a wide gap. First the learned potential PET-MAD-S 1.6 quenched them from the melt at about 300 K/ps, with springs to keep hot anions from pairing. r²SCAN then aged each by keeping whichever of over 100 local disturbances lowered it, and r²SCAN+rVV10 relaxed it to zero stress. Plain r²SCAN then relaxed its atoms once more. Each site is a random hollow of a cell. The film only relaxes about the defect, and isn't melted or annealed with it, so an impurity that was there during growth may be bonded otherwise. The search can move the defect by a bond or more, and to another place at each charge. Our plane-wave PAW DFT code relaxed each charge at fixed volume and spin, first in r²SCAN (500 eV) from distorted starts and from the neighbouring charges' structures, and then in HSE06 (450 eV) from the best of those, at Γ. Spin–orbit coupling and zero-point motion are left out. Charged cells have Kumagai and Oba's correction, and vertical levels that of Gake et al., both in our own code, with the film's dielectric constants from perturbation theory in r²SCAN, at Γ in one to three of its cells.", "known_error": "In our tests, mostly on vacancies, H and main-group guests in oxides and nitrides, a site's thermodynamic level in HSE06 moved by 0.05 eV in VASP at the same structures (root mean square), by 0.2 in a cell four times as large, and by 0.2 with 60% more starts, which moved a mean of six sites by 0.1. Most hardly moved, and a few by 1 eV or more. Those starts moved HSE06's vertical levels by 0.4 eV, and formation energies in both HSE06 and r²SCAN by 0.2, apart from two sites in Si₃N₄. Where we compared them, HSE06's gaps of such cells lay from about 1.5 eV under measured ones (SiO₂ and AlN) to about 1 over (Nb₂O₅), so whether a level near an edge is in a real film's gap isn't settled.", "check_against_measurements": "In HSE06, eleven vertical levels in amorphous oxides were 0.9 eV from measured absorption, photoemission and detrapping energies (root mean square), which misses our bar of 0.6, though an absorption also has the attraction that these leave out. The error in a change was 1.2 eV, against 2.1 for predicting none. HSE06's thermodynamic levels in two silicate glasses failed against redox potentials in melts: under 80% of pairs were in order, and changes were worse than predicting none. A melt compensates each charge and these cells don't, and the errors follow the defect's charge, by about 1 eV for each unit.", "warnings": [], "definitions": "A level is the Fermi level at which two relaxed charges are equal in energy, whatever barrier lies between them. A vertical level keeps the atoms of its first charge, and has no attraction between electron and hole. Each method's edges are its own highest filled and lowest empty levels of the same cell with nothing added. They can be tail states, and they and the film's own traps can lie on the miscoordinated atoms that a fast quench leaves. U is the level at which a charge gains an electron less that at which it loses one. It is given only at sites where every carrier is on or beside the defect, and the spin on the Ag changes in both steps with no bond between anions made or broken, so its mean needn't be the difference of the mean levels. A carrier counts as spread if under about half of it lies in a sphere of 15 atoms' volume. So small a cell can't hold a shallow, hydrogen-like state. A state with no unpaired electron is spin-restricted. Each method has its own state of each charge, which is the lowest that it found, except that one with a spread carrier has to be 0.7 eV lower to count, and one with a carrier trapped elsewhere 0.5 eV. Charges that weren't tried can be lower, as the film itself can trap further carriers. A bond is any contact within 0.45 Å of the covalent radii's sum that no third atom bridges at over 80°. Formation energies have the Fermi level at the method's own valence edge, and exchange atoms with fcc Ag. They leave out what the glass itself gained, where undoing the defect shows a gain. If the Ag held all the change, its formal valence would be the charge. An atom's spin or share is that in its Voronoi cell.", "charges_tried": ["+3", "+2", "+1", "0", "−1"], "site": "6 of 6", "place_angstrom": [7.2, 1.66, 0.19], "the_host_cells_atoms_by_number_of_bonds_in_r2scan": {"O": {"3": 11, "4": 47, "5": 5}, "Sc": {"5": 11, "6": 26, "7": 5}}, "structure_before_relaxing_made_from_the_r2scan_host": {"lattice_angstrom": [[10.749, 0.004, 0.119], [0.006, 10.828, -0.389], [0.119, -0.389, 11.073]], "positions_angstrom": {"O1": [7.87, 3.09, 1.65], "O2": [8.05, 6.37, 4.39], "O3": [10.41, 5.9, 5.78], "O4": [9.61, 8.1, 2.52], "O5": [0.47, 0.42, 10.65], "O6": [5.82, 0.09, 9.94], "O7": [10.68, 8.54, 6.09], "O8": [8.49, 8.98, 4.66], "O9": [9.65, 0.44, 4.93], "O10": [7.33, 9.63, 2.13], "O11": [8.49, 6.71, 7.61], "O12": [3.04, 10.02, 10.82], "O13": [5.06, 10.69, 5.31], "O14": [1.41, 7.15, 3.74], "O15": [2.46, 1.36, 5.03], "O16": [10.0, 0.78, 2.23], "O17": [8.26, 1.19, 7.16], "O18": [8.86, 2.32, 9.85], "O19": [8.72, 3.81, 4.57], "O20": [0.76, 10.02, 3.03], "O21": [8.19, 4.95, 10.36], "O22": [0.47, 8.38, 8.57], "O23": [3.87, 9.91, 2.3], "O24": [2.87, 8.77, 5.28], "O25": [8.31, 9.67, 8.05], "O26": [4.74, 6.94, 1.35], "O27": [3.66, 5.22, 3.93], "O28": [5.63, 8.47, 4.0], "O29": [10.45, 9.1, -0.01], "O30": [10.24, 5.45, 3.1], "O31": [7.9, 7.93, 10.43], "O32": [3.59, 4.81, 8.78], "O33": [10.65, 6.36, 0.24], "O34": [5.71, 0.81, 1.76], "O35": [0.77, 2.86, 8.81], "O36": [5.37, 4.53, 0.22], "O37": [4.52, 6.53, 6.08], "O38": [5.31, 8.5, 7.76], "O39": [2.96, -0.4, 8.24], "O40": [6.33, 2.83, 9.13], "O41": [6.06, 6.21, 9.04], "O42": [3.1, 2.01, 10.81], "O43": [4.62, 3.0, 5.43], "O44": [2.4, 5.02, 1.35], "O45": [8.42, 0.02, 10.83], "O46": [0.68, 5.55, 8.78], "O47": [0.11, 0.12, 7.93], "O48": [1.96, 4.44, 5.77], "O49": [3.23, 2.32, 8.07], "O50": [1.15, 3.18, 3.33], "O51": [1.83, 8.14, 1.21], "O52": [6.68, 4.62, 6.57], "O53": [9.13, 4.09, 7.77], "O54": [2.13, 7.05, 7.15], "O55": [10.56, 2.51, 5.88], "O56": [5.52, 8.52, 10.67], "O57": [10.68, 3.56, 0.59], "O58": [6.91, 1.3, 4.12], "O59": [7.58, 6.55, 1.63], "O60": [3.23, 7.63, 9.7], "O61": [6.18, 4.54, 3.26], "O62": [4.07, 2.88, 2.43], "O63": [1.91, 1.2, 2.07], "Sc64": [10.06, 7.41, 4.41], "Sc65": [0.09, 4.18, 4.66], "Sc66": [9.51, 1.89, 0.65], "Sc67": [7.46, 0.83, 9.07], "Sc68": [2.32, 8.95, 3.33], "Sc69": [8.28, 4.92, 2.87], "Sc70": [6.18, 2.53, 2.78], "Sc71": [9.14, 7.6, 0.65], "Sc72": [4.33, 9.62, 9.21], "Sc73": [4.37, 3.19, 9.66], "Sc74": [5.67, 10.42, 3.31], "Sc75": [9.24, 10.09, 2.96], "Sc76": [8.39, 1.95, 5.29], "Sc77": [3.9, 1.34, 6.37], "Sc78": [4.17, 6.64, 8.16], "Sc79": [3.02, 3.25, 4.24], "Sc80": [0.97, 10.42, 0.84], "Sc81": [5.35, 4.88, 5.12], "Sc82": [6.25, 6.8, 0.02], "Sc83": [10.0, 2.2, 7.77], "Sc84": [7.33, 7.86, 3.26], "Sc85": [7.17, 3.7, -0.13], "Sc86": [10.22, 4.27, 10.02], "Sc87": [0.98, 6.3, 1.9], "Sc88": [4.82, 8.74, 5.77], "Sc89": [7.22, 7.95, 8.52], "Sc90": [1.62, 9.13, 6.96], "Sc91": [6.76, 10.26, 0.19], "Sc92": [7.28, 4.61, 8.44], "Sc93": [1.68, 3.15, 1.28], "Sc94": [10.01, 9.87, 9.41], "Sc95": [1.87, 1.11, 9.23], "Sc96": [1.27, 7.26, 10.09], "Sc97": [8.44, 5.31, 6.04], "Sc98": [4.36, 5.07, 1.99], "Sc99": [3.74, 8.54, 0.66], "Sc100": [0.73, 1.2, 3.98], "Sc101": [2.01, 4.13, 7.79], "Sc102": [3.73, 1.02, 1.32], "Sc103": [9.27, 10.05, 6.22], "Sc104": [10.61, 6.81, 7.54], "Sc105": [2.6, 6.42, 5.29], "Ag106": [7.2, 1.66, 0.19]}}, "gap_in_hse06_ev": 5.51, "gap_in_r2scan_ev": 4.24, "levels": [{"charges": "+3/+2", "above_valence_edge_in_hse06_ev": 2.45, "below_conduction_edge_in_hse06_ev": 3.06, "above_valence_edge_in_r2scan_ev": 1.43, "notes_on_hse06": ["Here a carrier lies mainly on the film's atoms beyond the defect's first neighbours at charge +3, in a trap that the film has anyway or that the defect made."]}, {"charges": "+2/+1", "above_valence_edge_in_hse06_ev": 0.79, "below_conduction_edge_in_hse06_ev": 4.72, "above_valence_edge_in_r2scan_ev": 0.3}, {"charges": "+1/0", "above_valence_edge_in_hse06_ev": 3.92, "below_conduction_edge_in_hse06_ev": 1.59, "above_valence_edge_in_r2scan_ev": 3.13}, {"charges": "0/−1", "above_valence_edge_in_hse06_ev": 3.71, "below_conduction_edge_in_hse06_ev": 1.8, "above_valence_edge_in_r2scan_ev": 2.85}, {"charges": "+3/+1", "above_valence_edge_in_hse06_ev": 1.62, "below_conduction_edge_in_hse06_ev": 3.89, "above_valence_edge_in_r2scan_ev": 0.87, "notes_on_hse06": ["Here a carrier lies mainly on the film's atoms beyond the defect's first neighbours at charge +3, in a trap that the film has anyway or that the defect made."]}, {"charges": "+1/−1", "above_valence_edge_in_hse06_ev": 3.82, "below_conduction_edge_in_hse06_ev": 1.69, "above_valence_edge_in_r2scan_ev": 2.99}], "vertical_levels": [{"from_charge": "+2", "to_charge": "+1", "above_valence_edge_in_hse06_ev": 2.12, "below_conduction_edge_in_hse06_ev": 3.39}, {"from_charge": "+1", "to_charge": "+2", "above_valence_edge_in_hse06_ev": -0.38, "below_conduction_edge_in_hse06_ev": 5.89, "notes_on_hse06": ["Here it lies within the valence band."]}, {"from_charge": "+1", "to_charge": "0", "above_valence_edge_in_hse06_ev": 5.07, "below_conduction_edge_in_hse06_ev": 0.44}, {"from_charge": "0", "to_charge": "+1", "above_valence_edge_in_hse06_ev": 2.66, "below_conduction_edge_in_hse06_ev": 2.85}, {"from_charge": "0", "to_charge": "−1", "above_valence_edge_in_hse06_ev": 4.74, "below_conduction_edge_in_hse06_ev": 0.77}, {"from_charge": "−1", "to_charge": "0", "above_valence_edge_in_hse06_ev": 2.56, "below_conduction_edge_in_hse06_ev": 2.95}], "u_by_charge_in_hse06_ev": {"+1": 3.13, "0": -0.21}, "states_in_hse06": [{"charge": "+3", "unpaired_electrons": 0, "carriers": "some trapped elsewhere in the film", "lowest_of_the_charges_tried_at_fermi_levels": "below 1.62 eV", "formation_energy_in_r2scan_ev": -0.9, "correction_included_in_hse06_ev": 1.37, "bonds_of_the_added_Ag": "O at 2.17, O at 2.19, O at 2.43, Sc at 2.77, Sc at 3.21 Å", "new_bonds_between_anions": ["O9–O55 at 1.46 Å"], "trapped_pairs": [{"what": "two holes, in a new bond", "mainly_on": [{"atom": "O9", "from_the_added_atom_angstrom": 7.6, "bonds": "O at 1.46, Sc at 2.23, Sc at 2.31, Sc at 2.34, Sc at 2.50 Å"}, {"atom": "O55", "from_the_added_atom_angstrom": 7.1, "bonds": "O at 1.46, Sc at 2.24, Sc at 2.24, Sc at 2.28 Å"}]}], "unpaired_electrons_tried_in_either_method": [0, 2], "starts": {"HSE06": 2, "r²SCAN": 19}, "largest_force_ev_per_angstrom": 0.041, "relaxed_positions_of_atoms_that_moved_over_0.15_angstrom": {"O2": [8.05, 6.51, 4.21], "O4": [9.92, 7.89, 2.45], "O6": [5.92, -0.13, 10.0], "O7": [10.61, 8.47, 6.3], "O8": [8.97, 9.44, 4.5], "O9": [9.92, 1.42, 5.58], "O10": [7.35, 9.41, 2.15], "O11": [8.3, 6.53, 7.55], "O12": [3.39, 10.01, 11.31], "O13": [5.1, 10.76, 5.49], "O14": [1.37, 7.18, 3.9], "O15": [2.78, 1.3, 4.46], "O16": [9.8, 1.03, 2.53], "O17": [8.11, 1.04, 7.24], "O21": [8.27, 4.86, 10.13], "O22": [0.36, 8.17, 8.89], "O23": [4.01, 9.72, 2.79], "O24": [2.8, 8.78, 5.51], "O26": [5.15, 7.02, 1.72], "O28": [5.98, 8.53, 4.4], "O29": [10.11, 9.45, 0.49], "O31": [8.02, 7.85, 10.34], "O32": [3.2, 4.98, 8.87], "O33": [10.89, 6.38, 0.09], "O34": [5.7, 0.69, 2.06], "O35": [0.67, 2.78, 8.72], "O36": [5.39, 4.72, 0.15], "O39": [2.84, -0.52, 8.61], "O41": [6.03, 6.07, 8.97], "O42": [2.97, 2.35, 10.56], "O43": [4.53, 3.14, 5.42], "O44": [2.49, 5.17, 1.37], "O46": [0.42, 5.32, 8.51], "O49": [3.19, 2.37, 7.89], "O51": [1.99, 8.28, 1.5], "O52": [6.73, 4.31, 6.34], "O53": [8.96, 3.71, 7.28], "O54": [2.12, 7.03, 7.4], "O55": [11.02, 2.34, 5.78], "O56": [5.62, 8.35, 10.8], "O58": [6.86, 1.48, 4.34], "O59": [7.77, 6.41, 1.43], "O60": [3.34, 7.62, 9.84], "O63": [1.78, 1.26, 1.89], "Sc64": [10.0, 7.55, 4.41], "Sc65": [0.06, 4.3, 4.53], "Sc68": [2.22, 8.99, 3.54], "Sc69": [8.38, 4.89, 2.75], "Sc71": [9.32, 7.55, 0.56], "Sc72": [4.27, 9.49, 9.44], "Sc73": [4.29, 3.43, 9.49], "Sc74": [6.04, 10.41, 3.63], "Sc75": [9.42, 9.9, 2.59], "Sc76": [7.83, 2.46, 5.76], "Sc77": [3.89, 1.44, 6.18], "Sc79": [2.98, 3.43, 4.18], "Sc80": [1.2, 10.3, 0.73], "Sc83": [9.96, 2.02, 7.72], "Sc84": [6.85, 7.56, 2.94], "Sc86": [10.24, 4.12, 10.04], "Sc87": [1.01, 6.47, 1.93], "Sc88": [4.79, 8.82, 5.92], "Sc90": [1.55, 9.08, 7.22], "Sc92": [7.35, 4.58, 8.28], "Sc93": [1.78, 3.27, 1.2], "Sc94": [9.92, 9.73, 9.63], "Sc96": [1.6, 6.65, 9.59], "Sc97": [8.36, 5.4, 5.81], "Sc99": [3.88, 8.53, 0.98], "Sc100": [0.66, 1.33, 3.69], "Sc101": [1.87, 4.03, 7.66], "Sc102": [3.61, 0.78, 2.49], "Sc103": [9.34, 10.11, 6.35], "Sc104": [10.35, 6.84, 7.55], "Sc105": [2.55, 6.49, 5.42], "Ag106": [4.68, 1.7, 0.1]}}, {"charge": "+2", "unpaired_electrons": 1, "carriers": "on or beside the defect", "formation_energy_in_r2scan_ev": 0.54, "correction_included_in_hse06_ev": 0.89, "bonds_of_the_added_Ag": "O at 2.12, O at 2.13, O at 2.14, O at 2.25, Sc at 3.19 Å", "atoms_with_most_spin": [{"atom": "Ag106", "spin": 0.41}, {"atom": "O6", "spin": 0.15, "from_the_added_atom_angstrom": 2.1, "bonds": "Sc at 2.09, Sc at 2.11, Ag at 2.13, Sc at 2.37 Å"}, {"atom": "O34", "spin": 0.15, "from_the_added_atom_angstrom": 2.1, "bonds": "Ag at 2.14, Sc at 2.14, Sc at 2.21, Sc at 2.22, Sc at 2.31 Å"}, {"atom": "O62", "spin": 0.14, "from_the_added_atom_angstrom": 2.2, "bonds": "Sc at 2.21, Sc at 2.22, Sc at 2.23, Ag at 2.25, Sc at 2.35, Sc at 2.65 Å"}], "other_minima": [{"uncorrected_energy_over_this_in_hse06_ev": 0.13, "unpaired_electrons": 1}], "unpaired_electrons_tried_in_either_method": [1], "starts": {"HSE06": 2, "r²SCAN": 17}, "largest_force_ev_per_angstrom": 0.028, "relaxed_positions_of_atoms_that_moved_over_0.15_angstrom": {"O12": [3.2, 10.06, 11.27], "O15": [2.73, 1.34, 4.5], "O20": [0.88, 10.12, 2.93], "O23": [3.95, 9.67, 2.67], "O27": [3.72, 5.35, 3.87], "O28": [5.83, 8.46, 4.22], "O32": [3.51, 4.88, 8.66], "O34": [5.61, 0.73, 1.96], "O39": [2.84, -0.5, 8.49], "O42": [3.05, 2.23, 10.5], "O43": [4.74, 3.07, 5.12], "O49": [3.22, 2.34, 7.79], "O51": [1.89, 8.07, 1.33], "O63": [1.73, 1.33, 1.94], "Sc68": [2.22, 8.84, 3.41], "Sc72": [4.24, 9.61, 9.4], "Sc73": [4.37, 3.29, 9.35], "Sc74": [5.88, 10.33, 3.51], "Sc77": [4.0, 1.5, 6.1], "Sc79": [2.99, 3.48, 4.13], "Sc81": [5.42, 5.03, 5.03], "Sc93": [1.72, 3.19, 1.13], "Sc95": [1.79, 1.14, 9.08], "Sc100": [0.67, 1.29, 3.85], "Sc101": [1.92, 4.22, 7.71], "Sc102": [3.47, 0.71, 2.51], "Ag106": [4.64, 1.79, 0.38]}}, {"charge": "+1", "unpaired_electrons": 0, "carriers": "on or beside the defect", "lowest_of_the_charges_tried_at_fermi_levels": "above 1.62 eV and below 3.82 eV", "formation_energy_in_r2scan_ev": 0.83, "correction_included_in_hse06_ev": 0.36, "bonds_of_the_added_Ag": "O at 2.18, O at 2.21, O at 2.35, Sc at 2.69, Sc at 2.74, Sc at 3.11 Å", "unpaired_electrons_tried_in_either_method": [0, 2], "starts": {"HSE06": 2, "r²SCAN": 17}, "largest_force_ev_per_angstrom": 0.024, "relaxed_positions_of_atoms_that_moved_over_0.15_angstrom": {"O6": [5.95, -0.05, 9.94], "O12": [3.22, 10.07, 11.24], "O15": [2.71, 1.33, 4.56], "O23": [3.92, 9.71, 2.66], "O28": [5.82, 8.47, 4.2], "O32": [3.48, 4.91, 8.67], "O34": [5.62, 0.69, 1.99], "O39": [2.87, -0.47, 8.5], "O42": [2.95, 2.31, 10.53], "O43": [4.67, 3.1, 5.28], "O49": [3.19, 2.36, 7.85], "O63": [1.73, 1.32, 1.96], "Sc68": [2.23, 8.89, 3.43], "Sc72": [4.27, 9.57, 9.39], "Sc73": [4.33, 3.34, 9.42], "Sc74": [5.88, 10.37, 3.48], "Sc77": [3.97, 1.47, 6.16], "Sc79": [3.0, 3.44, 4.16], "Sc99": [3.77, 8.52, 0.83], "Sc101": [1.91, 4.21, 7.72], "Sc102": [3.54, 0.76, 2.37], "Ag106": [4.71, 1.74, 0.1]}}, {"charge": "0", "unpaired_electrons": 1, "carriers": "on or beside the defect", "formation_energy_in_r2scan_ev": 3.96, "bonds_of_the_added_Ag": "O at 2.17, O at 2.33, O at 2.54, Sc at 2.69, Sc at 2.71, Sc at 2.80 Å", "atoms_with_most_spin": [{"atom": "Ag106", "spin": 0.31}, {"atom": "Sc85", "spin": 0.14, "from_the_added_atom_angstrom": 2.8, "bonds": "O at 2.01, O at 2.03, O at 2.05, O at 2.10, O at 2.14, Ag at 2.80 Å"}], "unpaired_electrons_tried_in_either_method": [1], "starts": {"HSE06": 1, "r²SCAN": 17}, "largest_force_ev_per_angstrom": 0.033, "relaxed_positions_of_atoms_that_moved_over_0.15_angstrom": {"O6": [5.57, 0.28, 9.01], "O12": [3.07, 10.12, 10.93], "O16": [9.84, 0.58, 2.04], "O32": [3.49, 4.92, 8.8], "O34": [5.7, 0.62, 1.91], "O36": [5.44, 4.72, 0.25], "O39": [2.8, -0.36, 8.27], "O40": [6.34, 3.1, 9.06], "O42": [3.05, 2.18, 10.75], "O47": [-0.03, 0.09, 7.85], "O56": [5.5, 8.88, 10.61], "O63": [1.73, 1.21, 2.09], "Sc73": [4.37, 3.37, 9.58], "Sc91": [6.96, 10.13, 0.37], "Sc92": [7.33, 4.77, 8.45], "Sc102": [3.61, 0.8, 1.79], "Ag106": [5.29, 1.65, -0.13]}}, {"charge": "−1", "unpaired_electrons": 0, "carriers": "on or beside the defect", "lowest_of_the_charges_tried_at_fermi_levels": "above 3.82 eV", "formation_energy_in_r2scan_ev": 6.81, "correction_included_in_hse06_ev": -0.21, "bonds_of_the_added_Ag": "O at 2.54, Sc at 2.65, Sc at 2.65, Sc at 2.77, Sc at 2.79, Sc at 2.85, Sc at 2.99 Å", "unpaired_electrons_tried_in_either_method": [0], "starts": {"HSE06": 1, "r²SCAN": 13}, "largest_force_ev_per_angstrom": 0.035, "relaxed_positions_of_atoms_that_moved_over_0.15_angstrom": {"O4": [9.76, 8.03, 2.52], "O6": [5.39, 0.42, 8.37], "O10": [7.47, 9.55, 2.18], "O15": [2.56, 1.36, 5.16], "O16": [9.88, 0.63, 2.07], "O31": [7.79, 7.9, 10.55], "O32": [3.44, 4.97, 8.82], "O34": [5.72, 0.59, 2.05], "O39": [2.73, -0.33, 8.24], "O40": [6.28, 3.17, 9.01], "O42": [2.96, 2.24, 10.76], "O43": [4.67, 3.03, 5.58], "O47": [-0.11, 0.11, 7.86], "O52": [6.68, 4.79, 6.57], "O56": [5.5, 9.04, 10.47], "O60": [3.19, 7.77, 9.66], "Sc67": [7.27, 0.78, 8.82], "Sc72": [4.28, 9.83, 9.0], "Sc73": [4.33, 3.42, 9.61], "Sc74": [5.8, 10.4, 3.41], "Sc77": [4.11, 1.32, 6.6], "Sc79": [3.08, 3.22, 4.37], "Sc82": [6.32, 6.61, 0.07], "Sc91": [6.91, 10.23, 0.36], "Sc92": [7.31, 4.8, 8.44], "Sc95": [1.88, 1.28, 9.3], "Sc99": [3.77, 8.64, 0.5], "Sc100": [0.86, 1.19, 4.15], "Sc102": [3.68, 0.83, 1.71], "Ag106": [5.21, 1.64, -0.3]}}]}